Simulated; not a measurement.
{"formula": "Ca3Ta2O8", "space_group": "C2/c", "property": "thermal expansion", "method": {"name": "the quasi-harmonic approximation to first order (Grüneisen's relation), by finite displacements in r²SCAN", "program": "The DFT code for the forces and stresses, with our own scripts for the phonons and their sums", "known_error": "In our test of r²SCAN on 31 insulators without moments, mostly simple and all bonded in three dimensions, the mean coefficient near 300 K was typically 9% from the measured one, and nine in ten were within 20%, while the seven whose axes were compared, all uniaxial, were typically 1 × 10⁻⁶/K off along an axis and 4 at worst, which a crystal that expands more may exceed."}, "notes": ["The phonons are frozen waves at one special wavevector, in a supercell of 52 atoms, with the crystal pulled and pushed by up to 0.8%.", "The modes and the stiffness are kept as at 0 K, so above 300 K a real crystal's coefficient usually rises further than these do.", "The full quasi-harmonic approximation, which lets the crystal soften as it swells and here, as a simplification, takes each frequency as a straight line in the strain, tends to overshoot in insulators.", "The listed modes are at the volume of 0 K, and their Grüneisen parameters are for pressure from all sides. A single mode's is less sure than a group's, above all at a low frequency.", "Left out are defects, melting and other changes of phase, and any anharmonicity beyond the modes' shift with strain.", "A mean coefficient is over the directions, and at one temperature unless a range is named. The bulk moduli are Reuss's bound. Those at 0 and 300 K are the static lattice's at those temperatures' volumes, so they have only the softening that comes from swelling. The modes are grouped by frequency, and their Grüneisen parameters are weighted by heat capacity. Those, the thermal pressures and any compliances are at the volume of 0 K with zero-point motion, and the mean coefficient is the thermal pressure over three times the modulus there.", "Wavevectors q are in the reciprocal axes of the conventional cell.", "The values leave out spin–orbit coupling.", "The remaining notes are on the crystal's structure and ground state.", "In a wide-gap oxide of Ti, V, Nb, Ta, Mo or W, the gap in r²SCAN is typically 0 to 15% below the measured edge of absorption, by our tests."], "caution": "The crystal's structure or ground state is in some doubt; see the notes after the results.", "structure": {"cell": {"a": 9.974, "b": 8.774, "c": 9.088, "beta": 113.41}, "sites": [["Ca", "4e", 0, 0.2223, 0.25], ["Ca", "8f", 0.1695, 0.0663, 0.0018], ["Ta", "8f", 0.0764, 0.3576, 0.6214], ["O", "8f", 0.023, 0.4199, 0.1122], ["O", "8f", 0.0602, 0.1583, 0.5293], ["O", "8f", 0.1228, 0.3117, 0.8566], ["O", "8f", 0.2227, 0.0955, 0.3169]], "relaxed_in": "r²SCAN", "starting_structure": "a calculated one from the Alexandria database"}, "values": {"mean_linear_expansion_at_300_K_1e-6_per_K": 8.0, "expansion_by_axis_at_300_K_1e-6_per_K": {"a": -29, "b": 13.1, "c": 36}, "principal_expansions_at_300_K_1e-6_per_K": [-31, 13.1, 42], "mean_linear_expansion_by_temperature_1e-6_per_K": {"100 K": 3.5, "200 K": 6.5, "300 K": 8.0, "400 K": 8.7, "500 K": 9.1, "700 K": null, "1000 K": null, "1300 K": null}, "mean_linear_expansion_from_300_to_1000_K_1e-6_per_K": null, "fully_quasi_harmonic_expansion_at_300_K_1e-6_per_K": 7.0, "mean_gruneisen_parameter_at_300_K": 1.12, "mean_frequency_by_third_of_the_modes_cm-1": {"lowest": 138, "middle": 306, "highest": 596}, "gruneisen_parameter_by_third_of_the_modes": {"lowest": 1.1, "middle": 1.2, "highest": 0.9}, "part_of_mean_expansion_by_third_of_the_modes_1e-6_per_K": {"lowest": 3.4, "middle": 3.1, "highest": 1.5}, "thermal_pressure_at_300_K_MPa_per_K": 2.5, "zero_point_swelling_percent_of_volume": 0.69, "volume_at_300_K_Å3_per_atom": 14.19, "density_at_300_K_g_per_cm3": 5.49, "static_bulk_modulus_GPa": 109, "bulk_modulus_at_0_K_GPa": 106, "bulk_modulus_at_300_K_GPa": 104, "heat_capacity_at_constant_pressure_at_300_K_J_per_K_mol_atoms": 19.5, "specific_heat_at_300_K_J_per_g_K": 0.416, "calculated_wavevectors": [{"at": "q = (1/2, 1/2, 0)", "modes_as_cm-1_and_gruneisen_parameter": [[50, -1.4], [61, 0.9], [62, -0.3], [70, -0.3], [71, 1.3], [86, 0.9], [89, 3.8], [96, 1.9], [104, 0.4], [113, 0.4], [117, 1.7], [118, 0.3], [142, 3.3], [144, 1.9], [148, 1.3], [157, 0.9], [166, 1.2], [172, 0.83], [175, 0.68], [194, 1.62], [196, 2.41], [197, 0.89], [206, 1.07], [206, 1.71], [216, 1.51], [226, 0.97], [228, 1.41], [231, 2.27], [237, 1.4], [241, 1.26], [248, 1.29], [259, 1.34], [270, 0.92], [275, 1.66], [284, 1.57], [286, 1.46], [290, 1.27], [298, 1.54], [299, 1.08], [300, 1.42], [309, 1.23], [317, 0.92], [331, 1.19], [332, 1.34], [335, 1.11], [339, 1.06], [348, 0.67], [361, 0.67], [369, 0.84], [380, 0.64], [385, 0.76], [400, 0.85], [407, 0.88], [437, 0.6], [442, 1.17], [464, 1.1], [465, 1.03], [494, 0.94], [502, 1.11], [511, 1.12], [516, 1.04], [550, 0.98], [553, 0.87], [556, 0.96], [559, 0.95], [606, 1.07], [607, 0.93], [622, 0.95], [628, 0.81], [647, 1.05], [657, 0.86], [683, 0.69], [721, 0.69], [752, 0.78], [767, 0.66], [775, 0.67], [784, 0.64], [786, 0.7]]}]}, "ground_state": {"method": "r²SCAN", "program": "dft", "energy_above_hull_meV_per_atom": 58, "magnetic_order": "none"}, "notes_on_the_results": {"notes": ["As a check, another set that samples the zone more coarsely (one special wavevector, in a supercell of 52 atoms) gives a mean coefficient of 7.6 × 10⁻⁶/K and a mean Grüneisen parameter of 1.07, both at 300 K. In one direction the two sets' coefficients differ by up to 2.3 × 10⁻⁶/K. Both sets were chosen by the learned potentials PET-OMAD and PET-MAD, which give 8.4 and 6.7 × 10⁻⁶/K for the mean coefficient at 300 K, on structures that the potentials relaxed and DFT didn't.", "By 700 K its length in one direction has changed by over 1.7%, beyond which this first-order theory isn't trusted. At face value, and if the crystal stays solid, its mean coefficients in 10⁻⁶/K are 9.5 at 700 K, 9.7 at 1000 K, 9.8 at 1300 K and an average of 9.3 from 300 to 1000 K, none of which is counted as a result.", "In the coarser set of wavevectors, the Grüneisen parameters of the groups of modes differ by up to 0.11, and their mean frequencies by up to 2%.", "Modes with a negative Grüneisen parameter cancel 3% of what the rest adds to the mean coefficient. In the coarser set that share is 3%.", "In so low a symmetry the expansion's principal directions needn't be the cell's axes. That of the lowest coefficient lies at 8° to a, 90° to b and 75° to c, and that of the highest at 82° to a, 90° to b and 15° to c. At the rate that holds at 300 K, β changes by −0.49° for each 1000 K.", "In DFT the crystal has no imaginary mode at the wavevectors that were calculated for these numbers, near the volume that zero-point motion gives it. It is stable throughout the zone in the learned potentials PET-OMAD, PET-MAD and PET-OMat, on structures that the potentials relaxed and DFT didn't.", "A separate calculation of its harmonic spectrum, by frozen waves, found no imaginary mode at its own wavevectors.", "The remaining notes are on the crystal's structure and ground state.", "Another structure of this formula, one from the Materials Project in space group I4_1/a, lies 33 meV per atom below the crystal."]}, "run_times": {"this_property": ["The learned potential PET-OMAD, relaxation, and quasi-harmonic phonons in supercells (26-atom unit cell): 4.5 min on 16 vCPUs (AMD EPYC).", "The learned potential PET-MAD, relaxation, and quasi-harmonic phonons in supercells (26-atom unit cell): 5.4 min on 16 vCPUs (AMD EPYC).", "The learned potential PET-OMat, relaxation, and quasi-harmonic phonons in supercells (26-atom unit cell): 4.3 min on 16 vCPUs (AMD EPYC).", "r²SCAN single point, 542 runs: from 4 s (26 atoms, 64 k-points) to 2.0 min (52 atoms, 18 k-points) on 16 vCPUs, summing to 3.8 h.", "Together these used 65 vCPU-hours."]}}